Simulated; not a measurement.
{"formula": "VN", "space_group": "Fm-3m", "property": "relaxed structure and ground state", "method": {"name": "OFR2", "program": "VASP 6.6.1", "in_general": "The crystal is relaxed with density functional theory in VASP, a plane-wave PAW code, using OFR2, a meta-GGA functional that takes the density's Laplacian in place of the orbitals' kinetic energy, with spin. DFT starts from a learned potential's guess (PET-MAD or PET-OMat) where that lies near the starting structure, and from the starting structure too where the guess goes far. A few collinear magnetic orders are tried wherever a moment survives, and the relaxation keeps the starting symmetry unless such an order lowers it. All this is at 0 K, for perfectly ordered crystals, without zero-point energy, spin–orbit coupling, a Hubbard U or long-range dispersion forces. VASP gives the energies, forces and stresses, and our own optimiser moves the atoms and the cell, with the stress corrected for the finite cutoff. In our tests 14 of 17 magnets with up to four atoms gave a result, for 4 to 38 core-hours each, and most larger ones hadn't after three hours on 16 CPUs. Its stress missed its energy's slope by enough to move the volumes of elemental H, Mn and Fe by 4 to 5%, and its forces on Zr were noisy by up to 0.08 eV/Å. Two elements that it doesn't take here converged in it to energies that seem too low by over 0.1 eV per atom, and a compound could do the same.", "caveats": ["In our tests this functional took one or more elements, which it isn't run on, to energies that seem too low by over 0.1 eV per atom. A compound could do the same."]}, "values": {"volume_Å3_per_atom": 8.55, "density_g_per_cm3": 6.31, "formation_energy_eV_per_atom": -1.178, "band_gap_eV": 0.0, "magnetic_order": "none"}, "structure": {"cell": {"a": 4.09}, "sites": [["V", "4a", 0, 0, 0], ["N", "4b", 0.5, 0.5, 0.5]], "relaxed_in": "OFR2", "starting_structure": "a measured one from the Crystallography Open Database", "before_relaxation": {"space_group": "Fm-3m", "cell": {"a": 4.133}, "sites": [["V", "4a", 0, 0, 0], ["N", "4b", 0.5, 0.5, 0.5]]}}, "measured": ["Measured at an unlisted temperature: a = 4.133 Å (Sharygin et al., Minerals, 2020; COD 1557477). The relaxed volume is 3.1% smaller."], "notes_on_the_results": {"notes": ["Relaxed VN: space group Fm-3m, 2 atoms in the primitive cell, 8.55 Å³ per atom, 6.31 g/cm³", "Neighbours: V has 6 N at 2.04 Å and 12 V at 2.89 Å [VN₆ octahedron]. N has 6 V at 2.04 Å.", "Formation energy: −1.178 eV per atom, from bcc V (space group Im-3m) and N₂ molecules.", "Magnetism: no moments. No lower state came from starting with parallel or opposed spins.", "Band gap (OFR2): none, so it is a metal. The density of states at the Fermi level, averaged over about 0.1 eV, is 0.83 per eV per atom."]}, "run_times": {"this_calculation": ["VASP, OFR2 single point, 8 runs (light settings): from 16 s (2 atoms, 13×13×13 k-mesh) to 95 s (4 atoms, 1,372 k-points, spin-polarised) on 4 vCPUs, summing to 5.5 min.", "The learned potential PET-OMat, finite-difference Hessian to precondition DFT's relaxation, 2 runs (2 atoms): 11 s each on 4 vCPUs (AMD EPYC).", "VASP, OFR2 relaxation, 2 runs (2 atoms, 3 steps): 63 s (14×14×14 k-mesh) and 65 s (18×18×18 k-mesh) on 4 vCPUs.", "VASP, OFR2 single point with band energies (2 atoms, 14×14×14 k-mesh, bands at 199 k-points): 78 s on 4 vCPUs (AMD EPYC).", "Together these used 37 vCPU-minutes."]}}